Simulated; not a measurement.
{"formula": "Sn6Te3Se2S", "space_group": "C2/m", "property": "Bader charges", "method": {"name": "r²SCAN+rVV10, with Bader's analysis of the density", "program": "our DFT code", "known_error": "In our tests on over 100 crystals, our DFT code's and VASP's mean charges of an element differed by 0.01 e in the median, and by about 0.3 e at most, in perchlorates, where our DFT code's match a calculation with all the electrons."}, "notes": ["A Bader charge is not an oxidation state: in a salt it's usually smaller, and in an alloy it also counts how the atoms share the space.", "Our own script averages the atoms' charges, and gives any maximum of the density on a bond between two like atoms of a non-metal or metalloid to those atoms.", "Electrons between the atoms, as in an electride, count as an atom's unless the density has a maximum there.", "The values leave out spin–orbit coupling.", "The remaining notes are on the crystal's structure and ground state.", "The ground state's two gaps alone don't show whether spin–orbit coupling has inverted the bands."], "caution": "The crystal's structure or ground state is in some doubt; see the notes after the results.", "structure": {"cell": {"a": 7.511, "b": 13.012, "c": 7.471, "beta": 109.6}, "sites": [["Sn", "4i", 0.25, 0, 0.7309], ["Sn", "8j", 0.2399, 0.3365, 0.7296], ["Te", "2a", 0, 0, 0], ["Te", "4g", 0, 0.3307, 0], ["Se", "4h", 0, 0.1659, 0.5], ["S", "2d", 0, 0.5, 0.5]], "relaxed_in": "r²SCAN+rVV10", "starting_structure": "a calculated one from the Alexandria database"}, "values": {"mean_charges_e": {"Sn": 0.82, "Te": -0.71, "Se": -0.9, "S": -1.03}, "mean_basin_volumes_Å3": {"Sn": 24.4, "Te": 36.7, "Se": 30.1, "S": 27.4}}, "ground_state": {"method": "r²SCAN+rVV10", "program": "our DFT code", "energy_above_hull_meV_per_atom": 42, "magnetic_order": "none"}, "notes_on_the_results": {"notes": ["The remaining notes are on the crystal's structure and ground state.", "The ground state's bands, in r²SCAN+rVV10, touch or overlap only slightly, and that functional can close a real gap."]}, "run_times": {"this_property": ["Our DFT code, r²SCAN+rVV10 single point with Bader charges (12 atoms, 5×5×5 k-mesh): 16 s on 16 vCPUs (AMD EPYC)."]}}